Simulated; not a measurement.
{"title": "HBr turning NH₂ into NH₃, on GaN(10-10), with one NH₂ on each top Ga and one H on each top N", "sort": "an anion's removal by an acid", "process": "chemical etching, by neutral molecules or atoms in a vacuum, with no ions, light or solvent", "equation": "*Ga + *NH₂ + HBr(g) → *Ga–Br + NH₃(g)", "notation": "A star marks an atom that is bound to the rest of the solid, a dot a dangling bond, and (g) one molecule or atom in the gas.", "surface": "GaN(10-10), with one NH₂ on each top Ga and one H on each top N.", "molecules": ["HBr, hydrogen bromide"], "series": [{"series": "A molecule parts over two of the surface's atoms (the proton's relay: none; the surface: GaN(10-10), with one NH₂ on each top Ga and one H on each top N; the atoms to which its halves are drawn: Ga and NH₂)", "what_changes": "the etchant", "here": "HBr"}, {"series": "A molecule parts over two of the surface's atoms (the etchant: HBr; the proton's relay: none; the atoms to which its halves are drawn: a cation and NH₂)", "what_changes": "the surface and its site", "here": "GaN(10-10), with one NH₂ on each top Ga and one H on each top N; Ga and NH₂"}], "method": {"slab": "The slab was cut from the bulk crystal, with 4 bilayers and the same ending on its back. That and the lowest 2 bilayers are held. The best arrangements from annealing with the learned potential PET-MAD-S were at most 0.01 eV lower in DFT. For this record DFT relaxed all but the 72 held atoms of the slab's 144 (Ga₄₈N₆₀H₃₆), in a periodic cell of 10.85 by 10.35 Å at 118° (0.99 nm²) that is 30 Å high. The cell's sides and the held atoms' places were set beforehand, with our DFT code, another plane-wave PAW code.", "dft": "Plane-wave PAW DFT in VASP 6.6.1, with a cutoff of 500 eV, the Γ point alone, Gaussian smearing of 0.01 eV and a dipole correction. Each gas is one molecule in a box, at the same cutoff. The PAW datasets are VASP's Br_GW, Ga_d, H_GW and N_GW_new, whose projectors are applied in real space on slabs. Structures were converged on r²SCAN+rVV10's own forces, to 0.03 eV/Å unless a doubt says otherwise, by our optimiser, in which a learned potential only chooses the next point. Each energy is then a single point from a fresh start, with its total moment held at a whole number. Where a closed shell on a slab had orbitals that polarise easily, or a narrow gap, a start with opposed moments was tried too, and a triplet if that won, if the gap was narrow or, in r²SCAN+rVV10, if one atom had filled and empty levels close together. A molecule with a small gap was tried at other total moments. Other methods began from r²SCAN+rVV10's moments, and on a slab kept an open shell's total. The lowest state is given, and that search can miss a lower one. The values in HSE06-D3(BJ), rev-vdW-DF2 and RPBE are such single points on r²SCAN+rVV10's structures, and not those methods' own minima or saddles. RPBE has no dispersion term, so can put a state that dispersion binds, as it does a large adsorbed molecule, far too high. Short launches in RPBE start each run, seed its spins, and print the charges of r²SCAN+rVV10's orbitals, which they then hold still. Their energies and forces, of which VASP can warn, aren't used. HSE06's exact exchange is on VASP's coarser grid (PRECFOCK = Fast), which by an estimate puts about 1% of such cases off by 0.02 to 0.05 eV, or over 10% of a small value.", "search": "Paths were searched with the potential PET-MAD (PET-MAD-S 1.6, learned from r²SCAN without spin), with D3(BJ) added. From 3 choices of reacting atoms it relaxed 172 poses with the bonds half made, tried to climb from 22 of them to saddles, and drove the bonds from 16 other starts, and found 16 paths, repeats included. The choices were of these sorts: over two bonded atoms; over two atoms that aren't bonded. 4 of the lowest paths were then tried in DFT. The record gives one that runs downhill from the gas if there is one, and otherwise the lowest, preferring those without side reactions. A lower path, or another reaction altogether, may exist. Any barrier between the gas and the path's start wasn't searched for in DFT. Beside those counts, a second search from 35 new starts, with another learned potential, offered DFT two further paths. The lowest product was also sought by a second search, from new starts.", "zero_point_terms": "They are harmonic, from the vibrations of 17 atoms at and around the reacting bonds, with all the others held. DFT's are from central differences of 0.03 Å, which soften the turning of an X–H, so that a free H₂'s or HF's reads up to about 200i cm⁻¹. "}, "known_errors": ["This sort of step hasn't been checked against measurements. Where 17 saddles from the same search were set against experiments, mostly for small molecules on silicon and metals, r²SCAN+rVV10's energy from the gas was off by 0.38 eV on average (70% of their mean size), and too low in 16. These checks, and any counts of repeated searches, are from calculations in our DFT code, another code. The quickest 26 of 28 steps that were searched afresh in both codes had the same sort of outcome, though in one a search found only a part of the path. Their r²SCAN+rVV10 barriers and other energies differed by a mean 0.018 eV (under 2%), and by at most 0.05 eV but for two reaction energies (0.13 and 0.28 eV), whose searches probably found different products. The other 2 weren't compared.", "In a random 44 steps with a whole barrier, a harder search from another seed moved that by a mean 0.04 eV (3%), and lowered no highest saddle by over 0.05 eV, but in two it found only a barrier 0.3 or 0.5 eV (5 or 48%) higher. Of eight with a partial or stray path, it lowered one by 1.05 eV (75% of those barriers' mean). Of 11 with no barrier, it gave a saddle in one. ", "Energies are electronic ones, extrapolated to no smearing, with no zero-point, thermal or entropy terms and no spin–orbit coupling. They hold for this slab and coverage, and the slab's size wasn't varied for this case."], "doubts": ["Some of these results are doubtful; see the notes after them."], "reacting_bonds": {"mechanism_searched": "The molecule's Br goes to Ga. Its H goes to NH₂, which leaves as NH₃.", "site_and_mechanism": "over two atoms that aren't bonded", "bonds_to_form": ["Ga85–Br145", "N103–H146"], "bonds_to_break": ["Br145–H146"], "bonds_free_to_break_or_stay": ["N103–Ga87"]}, "outcome": "No saddle was found, and the barrier is unknown. A rough scan of the bonds' lengths rose 0.14 eV above both the path's start and the products apart.", "values": [{"quantity": "barrier", "definition": "No saddle was found, in r²SCAN+rVV10. The other methods didn't test that.", "eV": null}, {"quantity": "reaction energy", "definition": "The energy of the products apart less that of the reactants apart. It's negative where the step releases energy. The surface after was relaxed from this path's end, and may not be in its lowest form.", "eV": {"r²SCAN+rVV10": -1.07, "HSE06-D3(BJ)": -1.2, "rev-vdW-DF2": -1.01, "RPBE": -0.94}, "agreement": "The slab's 3 methods with dispersion agree on the sign, and span 0.19 eV, or 18% of r²SCAN+rVV10's value. RPBE, without dispersion, has the same sign as r²SCAN+rVV10.", "zero_point_term_to_add_eV": {"r²SCAN+rVV10": 0.08}}, {"quantity": "reaction energy to the lowest product found", "definition": "The same equation's energy, to the lowest product of a separate search over sites and conformers, which a learned potential proposed and DFT relaxed. No path to that product was calculated. This case's series take this value. Its route or site: over two bonded atoms. In it Ga85 is bonded to N79, N81, N91 and Br145; Br145 is bonded to Ga85.", "eV": {"r²SCAN+rVV10": -1.21, "HSE06-D3(BJ)": -1.34, "rev-vdW-DF2": -1.16, "RPBE": -1.09}, "agreement": "The slab's 3 methods with dispersion agree on the sign, and span 0.18 eV, or 15% of r²SCAN+rVV10's value. RPBE, without dispersion, has the same sign as r²SCAN+rVV10."}], "states": {"about": "All of these are r²SCAN+rVV10's, unless a key names another method. An atom's number is its place in the cell, and a bonded neighbour is any atom within about 1.3 times the sum of the covalent radii, which at a saddle can be a mere contact. Energies count from the surface before the step, with any arriving gas far away. Stiff vibrations are the harmonic ones above 1300 cm⁻¹, of the atoms around the reacting bonds alone. A slab's gap and edges are those of the whole thin slab at its k-points, surface states and underside included, so they aren't the material's own. Where a molecule has no bound empty level, its LUMO is a state of its box. The dipole is the whole cell's, and is positive where its positive end is on top. Bader's charges are from VASP's smooth valence density, in basins that critic2 found, and in tests lay up to 0.23 e from those of our DFT code (about 6% of Si's, and 10% of H's). ", "in_order": [{"state": "the surface before the step", "is": "a minimum", "lengths_Å": {"N103–Ga87": 1.89}, "stiff_vibrations_per_cm": [1562, 1586, 3326, 3341, 3393, 3407, 3512, 3513], "bonded_neighbours_Å": {"Ga85": "N97 1.89, N79 1.95, N81 1.96, N91 1.96", "Ga87": "N103 1.89, N81 1.95, N83 1.96, N93 1.96", "N103": "H104 1.02, H105 1.02, Ga87 1.89"}, "bader_charges_e": {"Ga85": 1.64, "Ga87": 1.64, "N103": -1.41}, "gap_eV": {"r²SCAN+rVV10": 2.56, "HSE06-D3(BJ)": 3.57}, "band_edges_from_the_vacuum_eV": {"r²SCAN+rVV10": {"highest_filled": -5.09, "lowest_empty": -2.53}, "HSE06-D3(BJ)": {"highest_filled": -5.73, "lowest_empty": -2.15}}, "dipole_e_Å": 0.3}, {"state": "the arriving gas", "is": "a molecule of HBr", "lengths_Å": {"Br145–H146": 1.42}, "stiff_vibrations_per_cm": [2650], "bonded_neighbours_Å": {"Br145": "H146 1.42", "H146": "Br145 1.42"}, "bader_charges_e": {"Br145": -0.13, "H146": 0.13}, "homo_lumo_gap_eV": {"r²SCAN+rVV10": 6.77, "HSE06-D3(BJ)": 7.31}}, {"state": "the path's start", "is": "a minimum", "energy_eV": -1.71, "lengths_Å": {"Ga85–Br145": 4.14, "N103–H146": 1.05, "Br145–H146": 2.21, "N103–Ga87": 1.99}, "bonded_neighbours_Å": {"Ga85": "N97 1.89, N79 1.95, N91 1.96, N81 1.96", "Ga87": "N81 1.92, N83 1.92, N93 1.93, N103 1.99", "N103": "H105 1.02, H104 1.03, H146 1.05, Ga87 1.99", "Br145": "none", "H146": "N103 1.05"}, "bader_charges_e": {"Ga85": 1.64, "Ga87": 1.64, "N103": -1.4, "Br145": -0.74, "H146": 0.5, "sum over the atoms from the gas": -0.24}, "gap_eV": {"r²SCAN+rVV10": 2.56, "HSE06-D3(BJ)": 3.54}, "dipole_e_Å": -0.31}, {"state": "the path's end", "is": "no minimum, but the point to which the atoms were dragged", "energy_eV": -0.93, "lengths_Å": {"Ga85–Br145": 2.92, "N103–H146": 1.02, "Br145–H146": 2.65, "N103–Ga87": 2.04}}, {"state": "the surface after the step", "is": "a minimum", "lengths_Å": {"Ga85–Br145": 3.9}, "stiff_vibrations_per_cm": [1534, 3351, 3401, 3437, 3568], "bonded_neighbours_Å": {"Ga85": "N97 1.87, N79 1.96, N91 1.97, N81 1.97", "Ga87": "N81 1.92, N83 1.93, N93 1.94, Br145 2.37", "Br145": "Ga87 2.37"}, "bader_charges_e": {"Ga85": 1.64, "Ga87": 1.57, "Br145": -0.6}, "gap_eV": {"r²SCAN+rVV10": 2.57, "HSE06-D3(BJ)": 3.58}, "band_edges_from_the_vacuum_eV": {"r²SCAN+rVV10": {"highest_filled": -5.53, "lowest_empty": -2.95}, "HSE06-D3(BJ)": {"highest_filled": -6.19, "lowest_empty": -2.61}}, "dipole_e_Å": 0.07, "other_bonds_since_the_reactants": "Ga87–Br145 formed"}, {"state": "the leaving gas", "is": "a molecule of NH₃", "lengths_Å": {"N103–H146": 1.01}, "stiff_vibrations_per_cm": [1662, 1662, 3443, 3565, 3565], "bonded_neighbours_Å": {"N103": "H146 1.01, H104 1.01, H105 1.01", "H146": "N103 1.01"}, "bader_charges_e": {"N103": -1.2, "H146": 0.39}, "homo_lumo_gap_eV": {"r²SCAN+rVV10": 6.21, "HSE06-D3(BJ)": 6.76}}]}, "structures": {"about": "Positions in Å of the reacting groups and the atoms that hold them, with the vacuum along +z. The minima and saddles are r²SCAN+rVV10's. The slab is periodic in its plane, so two bonded atoms may be printed a cell apart.", "the path's start": "N79 -3.40 6.27 16.64; N81 -0.61 7.78 16.61; N83 2.19 9.30 16.62; Ga85 -2.29 7.54 17.62; Ga87 0.49 9.08 17.48; N91 -3.22 9.26 17.51; N93 -0.43 10.78 17.48; N97 -1.77 6.96 19.34; N103 0.81 8.57 19.37; H104 1.81 8.65 19.61; H105 0.41 7.65 19.57; Br145 -1.57 10.25 20.66; H146 0.25 9.22 19.97", "the surface after the step": "N79 -3.42 6.26 16.63; N81 -0.62 7.78 16.65; N83 2.19 9.29 16.65; Ga85 -2.31 7.52 17.63; Ga87 0.48 9.10 17.53; N91 -3.22 9.26 17.52; N93 -0.44 10.80 17.48; N97 -1.99 6.70 19.28; Br145 0.71 8.62 19.84"}, "notes_on_the_results": {"doubts": ["The path's start is a minimum at -1.71 eV in r²SCAN+rVV10, in which Br145–H146 parted already. No saddle was located for that, and the path covers only the way on from there.", "One of the potential's lowest adsorbed complexes reacted as DFT relaxed it, by this step or another, so there may be a way with no barrier."]}, "run_times": ["search for the step's paths with the learned potential PET-MAD and D3(BJ) (146 atoms): 4,546 s on 16 vCPUs (AMD EPYC).", "starts for a second search with the learned potential PET-MAD and D3(BJ) (146 atoms): 489 s on 8 vCPUs (AMD EPYC).", "searches for saddles and their ends with a learned potential, and not DFT (146 atoms): 93 s on one shared H100.", "single points on a second search's paths with the learned potential PET-MAD and D3(BJ) (146 atoms): 300 s on 4 vCPUs (AMD EPYC).", "r²SCAN+rVV10 relaxation in VASP, with the learned potential PET-MAD choosing the steps, 8 runs (142 to 146 atoms): 502 to 2,323 s each on 32 vCPUs (AMD EPYC, Intel Xeon).", "r²SCAN+rVV10 single point in VASP, after a rough start in RPBE, 10 runs (142 to 146 atoms): 340 to 703 s each on 32 vCPUs (AMD EPYC, Intel Xeon).", "r²SCAN+rVV10 relaxation of a molecule in VASP, with the learned potential PET-MAD choosing the steps, 3 runs (2 to 4 atoms): 61 to 79 s each on 8 vCPUs (AMD EPYC).", "r²SCAN+rVV10 single point of a molecule in VASP, after a rough start in RPBE, 3 runs (2 to 4 atoms): 95 to 128 s each on 8 vCPUs (AMD EPYC, Intel Xeon).", "r²SCAN+rVV10 search for saddles and their ends in VASP, with the learned potential PET-MAD choosing the steps (146 atoms): 12,837 s on 32 vCPUs (AMD EPYC).", "search for the lowest product with the learned potential PET-MAD and D3(BJ) (146 atoms): 453 s on 16 vCPUs (AMD EPYC).", "first guesses at the step's saddles with the learned potential PET-MAD and D3(BJ) (146 atoms): 595 s on 16 vCPUs (AMD EPYC).", "relaxations with a learned potential, and not DFT (142 atoms): 22 s on one shared H100.", "checks of the proposed structures with the learned potential PET-MAD and D3(BJ) (146 atoms): 33 s on 8 vCPUs (Intel Xeon).", "relaxations with the learned potential PET-MAD and D3(BJ) (142 atoms): 28 s on 8 vCPUs (Intel Xeon).", "rev-vdW-DF2 single point in VASP, after a rough start in RPBE, 4 runs (142 to 146 atoms): 355 to 397 s each on 16 vCPUs (AMD EPYC, Intel Xeon).", "RPBE single point in VASP, after a rough start in RPBE, 4 runs (142 to 146 atoms): 229 to 360 s each on 16 vCPUs (AMD EPYC, Intel Xeon).", "HSE06-D3(BJ) single point in VASP, after a rough start in RPBE, 4 runs (142 to 146 atoms): 818 to 1,111 s each on 32 vCPUs (AMD EPYC, Intel Xeon).", "rev-vdW-DF2 single point of a molecule in VASP, after a rough start in RPBE, 2 runs (2 to 4 atoms): 32 to 33 s each on 8 vCPUs (AMD EPYC).", "RPBE single point of a molecule in VASP, after a rough start in RPBE, 2 runs (2 to 4 atoms): 15 to 18 s each on 8 vCPUs (AMD EPYC).", "HSE06-D3(BJ) single point of a molecule in VASP, after a rough start in RPBE, 2 runs (2 to 4 atoms): 23 to 27 s each on 8 vCPUs (AMD EPYC).", "r²SCAN+rVV10 force constants by finite differences in VASP, 3 runs (142 to 146 atoms): 7,029 to 14,179 s each on 32 vCPUs (AMD EPYC, Intel Xeon).", "r²SCAN+rVV10 force constants by finite differences in VASP, 2 runs (2 to 4 atoms): 238 to 451 s each on 8 vCPUs (AMD EPYC)."]}